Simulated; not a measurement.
{"formula": "Ca3SeF3", "space_group": "R-3", "property": "electric field gradients and quadrupole couplings", "method": {"name": "r²SCAN", "program": "dft", "known_error": "In our tests on 74 crystals, 83 quadrupole couplings of various elements lay typically 10% from the measured ones, and within 25% four times in five, though small ones can be far off."}, "notes": ["The gradients are for atoms at rest. Vzz is the tensor's principal value of largest size. A coupling is the size of eQVzz/h, for the isotope's tabulated quadrupole moment Q (Stone, IAEA, INDC(NDS)-0833, 2021).", "The remaining notes are on the crystal's structure and ground state.", "The gap in r²SCAN is typically 20 to 30% too narrow, by our tests."], "values": {"sites": {"Ca": {"Vzz_1e21_V_per_m2": 1.62, "asymmetry": 0.37, "Vzz_axis": "towards a neighbouring F", "isotope": "43Ca", "quadrupole_coupling_size_MHz": 1.6, "highest_NQR_line_MHz": 0.338}, "Se": {"Vzz_1e21_V_per_m2": 2.91, "asymmetry": 0.0}, "F": {"Vzz_1e21_V_per_m2": -1.1, "asymmetry": 0.53}}}, "structure": {"cell": {"a": 6.837, "c": 19.865}, "sites": [["Ca", "18f", 0.0004, 0.3245, 0.0883], ["Se", "6c", 0, 0, 0.3333], ["F", "18f", -0.0004, 0.6669, 0.1278]], "relaxed_in": "r²SCAN", "starting_structure": "a calculated one from the Alexandria database"}, "ground_state": {"method": "r²SCAN", "program": "dft", "energy_above_hull_meV_per_atom": 92, "magnetic_order": "none"}, "run_times": {"this_property": ["r²SCAN single point with electric field gradients (14 atoms, 196 k-points): 17 s on 4 vCPUs (AMD EPYC)."]}}